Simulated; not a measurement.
{"formula": "TaFe2Ru", "space_group": "F-43m", "property": "plasma frequency and Fermi velocity", "method": {"name": "r²SCAN", "program": "The DFT code and BoltzTraP2 26.3.1", "known_error": "In our tests on 28 metals, its plasma frequencies missed the measured ones by 13% in the median and were mostly too high, most of all in the magnets Fe and FeSn, at 1.7 and 2.6 times the measured."}, "notes": ["BoltzTraP2 interpolated the bands from 752 irreducible k-points. The sums over the Fermi surface are at 300 K, without spin–orbit coupling. The plasma frequency is Drude's, unscreened. All electrons are taken to have one mean free path λ, which isn't calculated. Correlations that make electrons heavier are left out.", "These are the figures of the magnetic order that is given, and can change much with that order.", "The remaining notes are on the crystal's structure and ground state.", "r²SCAN puts the magnetic metals Cr, Fe and Co too low in energy beside many of their compounds, so one that has been made can seem unstable, most of all where that element is among its competing phases.", "r²SCAN can give a metal moments that are too large, or that the real one lacks, and can choose the wrong order."], "structure": {"cell": {"a": 6.038}, "sites": [["Ta", "4a", 0, 0, 0], ["Fe", "4b", 0.5, 0.5, 0.5], ["Fe", "4c", 0.25, 0.25, 0.25], ["Ru", "4d", 0.75, 0.75, 0.75]], "relaxed_in": "r²SCAN", "starting_structure": "a calculated one from the Open Quantum Materials Database"}, "values": {"plasma_frequency_eV": 2.73, "rms_fermi_velocity_1e5_m_per_s": 3.58, "resistivity_times_mean_free_path_1e-16_ohm_m2": 27.6, "spin_polarisation_of_current_percent": 32}, "ground_state": {"method": "r²SCAN", "program": "dft", "energy_above_hull_meV_per_atom": 66, "magnetic_order": "ferromagnetic"}, "notes_on_the_results": {"notes": ["The mean plasma frequency is 2.22 eV for the majority spin and 1.59 eV for the minority spin, which add in squares. In these sums the two spins have 0.15 and 0.16 states per eV and atom, with root-mean-square velocities of 4.23 and 2.86 × 10⁵ m/s. With one relaxation time, the current's spin polarisation is 32%, in favour of the majority spin."]}, "run_times": {"this_property": ["r²SCAN single point with band energies, 6 runs (4 atoms, 16×16×16 k-mesh, spin-polarised): from 20 s (bands at 56 k-points) to 36 s (bands at 320 k-points) on 4 vCPUs (AMD EPYC), summing to 2.9 min.", "r²SCAN single point with band energies (4 atoms, 16×16×16 k-mesh, bands at 752 k-points, spin-polarised): 16 s on 16 vCPUs (AMD EPYC).", "BoltzTraP2, band interpolation and Boltzmann transport, 4 runs (4 atoms): from 10 s (7 bands, 56 irreducible k-points) to 24 s (8 bands, 752 irreducible k-points) on 4 vCPUs (AMD EPYC), summing to 61 s.", "Together these used 20 vCPU-minutes."]}}